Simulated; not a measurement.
{"formula": "Hf4CuC2S", "space_group": "P-6m2", "property": "relaxed structure and formation energy", "method": {"name": "r²SCAN", "program": "dft", "known_error": "On alloys and other crystals with few anions or none in our tests, it missed measured formation enthalpies by 0.05 eV per atom and volumes by 1.5% on average. Its competing phases and elements may have used any of our builds. Put on one zero, their energies agreed within 0.13 meV per atom in nine of ten, but about one magnetic run in fifty ended in another state."}, "notes": ["A learned potential took the relaxation's first steps, and DFT finished it. No distortion of lower symmetry was looked for, except any that an order of spins or orbitals brings, so the crystal may be unstable against one.", "The values with spin–orbit coupling rest on a further run, with no atom moved and the spins started along c. All the others leave it out.", "The hull is built from a list of measured and predicted phases of these elements, in the same method. Most of those were relaxed by a learned potential and then loosely by DFT, which in a few left the potential's cell as it was.", "In our tests the cohesive energies of 22 transition metals missed by 0.4 eV per atom on average, and a compound carries its elements' errors in proportion.", "The states at the Fermi level are averaged over about 0.1 eV.", "A label such as Hf1 counts that element's sites, in the structure's order.", "Our list of phases has no other structure of this formula, so none was compared."], "caution": "Some of these results are doubtful; see the notes after them.", "values": {"formation_energy_eV_per_atom": -0.974, "energy_above_hull_meV_per_atom": 99, "cohesive_energy_eV_per_atom": 6.91, "band_gap_eV": 0.0, "states_at_fermi_level_per_eV_per_atom": 0.55, "unenhanced_sommerfeld_coefficient_mJ_per_K2_per_mol_of_atoms": 1.29, "density_g_per_cm3": 11.42, "volume_Å3_per_atom": 15.15, "magnetic_order": "ferromagnetic", "kind_of_order_is_decided_in_this_method": false, "net_moment_μB_per_formula_unit": 0.67, "formation_energy_with_spin_orbit_eV_per_atom": -0.976, "band_gap_with_spin_orbit_eV": 0.0, "dimensions_of_bonding": 3, "is_polar": false, "nearest_neighbours_Å": {"Hf–C": 2.27, "Hf–S": 2.64, "Hf–Cu": 2.8}, "neighbours": {"Hf1": "3 C at 2.27 Å, 3 S at 2.64 Å and 10 Hf (3 at 3.14, 6 at 3.32 and 1 at 3.63 Å) [HfC₃S₃ octahedron, angles 78 to 94°]", "Hf2": "3 C at 2.30 Å, 3 Cu at 2.80 Å and 9 Hf (3 at 3.14 and 6 at 3.32 Å)", "Cu": "6 Hf at 2.80 Å and 6 Cu at 3.32 Å", "C": "6 Hf (3 at 2.27 and 3 at 2.30 Å)", "S": "6 Hf at 2.64 Å"}, "lowest_mixture_of_other_formulas": [{"formula": "Hf2CS", "space_group": "P6_3/mmc", "share_of_atoms": 0.5, "formation_energy_eV_per_atom": -1.489, "structure_is_from": "the Materials Project"}, {"formula": "Hf6C5", "space_group": "C2/m", "share_of_atoms": 0.25, "formation_energy_eV_per_atom": -1.04, "structure_is_from": "Alexandria"}, {"formula": "Hf7Cu10", "space_group": "Cmce", "share_of_atoms": 0.193, "formation_energy_eV_per_atom": -0.19, "structure_is_from": "the Materials Project"}, {"formula": "Hf3CuC", "space_group": "Cmcm", "share_of_atoms": 0.057, "formation_energy_eV_per_atom": -0.556, "structure_is_from": "Alexandria"}], "energy_above_that_mixture_meV_per_atom": 99}, "structure": {"cell": {"a": 3.321, "c": 12.69}, "sites": [["Hf", "2g", 0, 0, 0.357], ["Hf", "2h", "1/3", "2/3", 0.1607], ["Cu", "1a", 0, 0, 0], ["C", "2i", "2/3", "1/3", 0.2612], ["S", "1d", "1/3", "2/3", 0.5]], "relaxed_in": "r²SCAN", "before_relaxation": {"source": "a calculated one from the Open Quantum Materials Database", "space_group": "P-6m2", "cell": {"a": 3.32, "c": 12.8}, "sites": [["Hf", "2g", 0, 0, 0.3581], ["Hf", "2h", "1/3", "2/3", 0.1627], ["Cu", "1a", 0, 0, 0], ["C", "2i", "2/3", "1/3", 0.2616], ["S", "1d", "1/3", "2/3", 0.5]]}}, "notes_on_the_results": {"notes": ["Through its 3 C and 3 S, Hf1 shares a face with 1 Hf, edges with 9 Hf, and corners with 9 Hf (Hf–C/S–Hf 137 to 179°). Through its 3 C, Hf2 shares edges with 3 Hf, and corners with 9 Hf (Hf–C–Hf 92 to 179°). That count leaves out Cu.", "The formation energy is relative to hcp Hf, fcc Cu, graphite and orthorhombic S₈.", "The magnetic order is undecided, since the lowest states are too close to rank with confidence. DFT often gives a metal weak moments that the real one lacks, so this one's may not be real.", "Its states at the Fermi level have no value with spin–orbit coupling, since the ground state and the further runs with it and without it don't all have the same net moment, which may or may not be the coupling's doing.", "The moments vanish in a run with spin–orbit coupling, so the magnetic order that is given may exist only without it."]}, "run_times": {"relaxation_and_ground_state": ["The learned potential PET-MAD, first guess at the structure, which DFT may not use (8 atoms): 15 s on 4 vCPUs (Intel Xeon).", "r²SCAN single point, 9 runs (8 atoms): from 13 s (324 k-points, light settings) to 97 s (900 k-points, spin-polarised) on 4 vCPUs (Intel Xeon), summing to 4.9 min.", "r²SCAN single point, 2 runs (16 atoms, 162 k-points, spin-polarised, light settings): 18 to 56 s each on 16 vCPUs (Intel Xeon).", "r²SCAN relaxation (8 atoms, 363 k-points, 6 steps): 41 s on 4 vCPUs (Intel Xeon).", "r²SCAN relaxation (8 atoms, 900 k-points, spin-polarised, 4 steps): 51 s on 16 vCPUs (Intel Xeon).", "r²SCAN single point with band energies (8 atoms, 900 k-points, bands at 184 k-points, spin-polarised): 41 s on 16 vCPUs (Intel Xeon).", "r²SCAN single point with density of states (8 atoms, 243 k-points, 1,944-point k-mesh for the density of states, spin-polarised): 10 s on 16 vCPUs (AMD EPYC).", "r²SCAN+SOC single point with density of states (8 atoms, 243 k-points, 1,944-point k-mesh for the density of states): 30 s on 16 vCPUs (AMD EPYC).", "Together these used 78 vCPU-minutes."]}}